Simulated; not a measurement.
{"formula": "TlIn5S6", "space_group": "P2_1/m", "property": "large polarons", "method": {"name": "r²SCAN+rVV10, by Fröhlich's model and Feynman's solution of it, from the band masses, the Born charges and the vibrations at Γ, with the response to a field in r²SCAN", "program": "dft", "known_error": "In our tests on six simple semiconductors and halides, the electrons' coupling lay within 20% of the value that follows from measurements in five (listed by Devreese, arXiv:cond-mat/0004497) and was half of it in CuCl (whose measured phonon we took from memory), and holes, edges of d or f bands and compounds of Pb, Bi or Po weren't tested."}, "notes": ["Spin–orbit coupling is left out. Where an edge is made of the levels of Tl or In, other than s levels, it can change that carrier's mass severalfold, and the other values change with the mass.", "Masses are in electron masses, at the polar phonons' energy from each band edge, and α is the Fröhlich coupling. The model leaves out short-range forces, which can trap a carrier whatever its α.", "Here k is in the reciprocal vectors of the cell that is given.", "The remaining notes are on the crystal's structure and ground state.", "The gap in r²SCAN+rVV10 is typically 20 to 30% too narrow, by our tests."], "caution": "Some of these results are doubtful; see the notes after them.", "structure": {"cell": {"a": 8.796, "b": 3.924, "c": 17.499, "beta": 95.25}, "sites": [["Tl", "2e", 0.1185, 0.25, 0.2168], ["In", "2e", 0.1982, 0.25, 0.007], ["In", "2e", 0.3892, 0.25, 0.888], ["In", "2e", 0.4665, 0.25, 0.3838], ["In", "2e", 0.7305, 0.25, 0.3126], ["In", "2e", 0.8438, 0.25, 0.5447], ["S", "2e", 0.1938, 0.25, 0.7671], ["S", "2e", 0.3373, 0.25, 0.5071], ["S", "2e", 0.4441, 0.25, 0.1333], ["S", "2e", 0.7028, 0.25, 0.6684], ["S", "2e", 0.9074, 0.25, 0.9244], ["S", "2e", 0.966, 0.25, 0.4119]], "relaxed_in": "r²SCAN+rVV10", "starting_structure": "a calculated one from the Materials Project"}, "values": {"electron_frohlich_coupling": null, "electron_polaron_binding_meV": null, "electron_polaron_mass_m_e": null, "hole_frohlich_coupling": null, "hole_polaron_binding_meV": null, "hole_polaron_mass_m_e": null, "mean_longitudinal_polar_phonon_meV": null}, "ground_state": {"method": "r²SCAN+rVV10", "program": "dft", "energy_above_hull_meV_per_atom": 0, "magnetic_order": "none"}, "notes_on_the_results": {"notes": ["A polar vibration is so soft that the coupling depends on small errors in the forces. The lowest polar one lies at 21 cm⁻¹, and its kinetic energy is 80% In and 14% S. Adding (2.5 meV)² to the square of each vibration's energy changes the coupling by more than our limit of 8%.", "ε∞ is 7.59 and ε₀ is 20.2, and 1/ε∞ − 1/ε₀, as a mean over directions, is 0.0813. The longitudinal polar modes that screen most lie between 7 and 39 meV. One mean stands for them only roughly. Of all this, only ε∞ counts as a value.", "Electrons, at a point near k = (0.2, 0, 0.2): the conductivity mass is 0.52, and α uses ⟨√m⟩² = 0.60. Summed over the polar modes, α is 1.61, and with a mean phonon of 24 meV the length √(ħ/2mω) is 16.5 Å. The polaron is bound by 38.8 meV, and its mass is 0.74. With the band's anisotropy, the coupling is taken to add to the polaron's mass as α = 1.86 would in a round band. By direction and band, the masses run from about 0.33 to 2.0 or more, so one mass stands for them only roughly. None of these numbers for the electrons counts as a value, since they rest on that soft vibration.", "Holes, at the zone-boundary point k = (0, 0, 0.5): the conductivity mass is 0.47, and α uses ⟨√m⟩² = 0.53. Summed over the polar modes, α is 1.49, and with a mean phonon of 24 meV the length √(ħ/2mω) is 17.4 Å. The polaron is bound by 36.1 meV, and its mass is 0.65. With the band's anisotropy, the coupling is taken to add to the polaron's mass as α = 1.73 would in a round band. By direction and band, the masses run from about 0.32 to 1.6 or more, so one mass stands for them only roughly. None of these numbers for the holes counts as a value, since they rest on that soft vibration.", "With so narrow a calculated gap, ε∞ and a light band's mass can be far off, and the polarons' values with them."]}, "run_times": {"this_property": ["r²SCAN+rVV10 finite-difference Γ-point phonons with their ground state (24 atoms, 42 k-points): 20 s on one H100 GPU.", "r²SCAN DFPT permittivity and Born charges with their ground state (24 atoms, 42 k-points, further k-points of its own for the field's response): 2.3 min on 16 vCPUs (AMD EPYC).", "r²SCAN+rVV10 single point with band energies, 2 runs (24 atoms, 16 k-points): 18 s (bands at 105 k-points) and 34 s (bands at 196 k-points) on 16 vCPUs.", "Together these used 51 vCPU-minutes and 20 s of an H100."]}}